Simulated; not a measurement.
{"fragment": "Zn(C2H5)2Cl", "formula": "ZnC4H10Cl", "face": "W(110)", "about": "Part of a network of reactions for the thermal atomic layer deposition of W on itself. The slab was cut from the crystal at rev-vdW-DF2's lattice (a = 3.172 Å), and is 6.7 Å thick, with its lowest 50% of atoms held. In rev-vdW-DF2's tests of this slab with Cl, CO and an adatom, a finer k-mesh than the energies' moved an energy of adsorption by up to 0.04 eV (2.1%), a wider cell (where the site was the same) by 0.010 eV (0.5%), and more held layers by 0.02 eV (0.8%), where the percentages are of those energies' mean size.", "method": "Plane-wave PAW DFT. rev-vdW-DF2 made the structures and vibrations, from starts that learned potentials proposed, and r²SCAN+rVV10, optB88-vdW and RPBE are single points on those structures. optB88-vdW is close kin to rev-vdW-DF2, so their agreement shows little, and RPBE has no dispersion, so it binds large fragments too weakly. A star marks what is adsorbed. Each fragment is alone in its cell on a clean face, where a film that grows is crowded and rough. Energies are electronic, with no zero-point energy unless they say so. The slab is W64, with its lowest 32 atoms held, in a cell of 1.14 nm² by 27.5 Å, with a dipole correction. Its k-mesh is 3×3 for structures and 3×3 for energies, which are extrapolated from a Gaussian smearing of 0.2 eV. Each energy had a search for lower electronic states. rev-vdW-DF2's also tested for a magnet, and the other methods have spin only where it found one. Free molecules and solids were relaxed in rev-vdW-DF2 too, in cells and meshes of their own, and each method has one cutoff for them and the slab. Atoms count as bonded within 1.22 times the sum of their covalent radii plus 0.1 Å, and hollows of different stacking aren't told apart. Wavenumbers are with the slab held still, so by the reduced mass the stretch of a bond to one of its atoms is too low, by up to about half where that atom is much the lighter.", "search": "The learned potential PET-MAD relaxed 112 starts, which were made by docking it at random sites. It then tried 96 changes to the lowest. Another learned potential relaxed 144 more starts. DFT relaxed 6 of the proposed structures. Its state came from none of those searches' starts, but from a second search or a saddle's descent.", "known_errors": ["Against 9 binding energies of H, O and small molecules on Ru, Rh and Ir, derived from measurements, the mean absolute error was 0.33 eV (29% of the mean size) in rev-vdW-DF2, 0.49 (43%) in r²SCAN+rVV10, 0.33 (29%) in optB88-vdW and 0.29 (25%) in RPBE. In rev-vdW-DF2, all of them were too strong. RPBE's error is mostly that of NH₃ and two alkanes, which it binds too weakly or not at all. In rev-vdW-DF2, 7 differences between them of over 0.2 eV (0.61 on average) were 25% off, and 100% had the right sign. So rev-vdW-DF2 missed our pass mark (0.2 eV and 25%, with differences under 50% off and 85% right in sign). Trends between faces are barely tested. No measured case had a halogen, a precursor or a large ligand, or was on Mo or a compound.", "In all 26 whole reactions that were checked against tabulated enthalpies (of metal halides, carbonyls and RuO₄), all four methods put the way from the gaseous precursor to the film too far uphill, by a mean 1.6 to 1.9 eV a molecule (47% to 57% of the mean size). Their spread doesn't show this error, and how it's shared among the steps is unknown.", "A random 75 early fragments were searched again, about three times as hard and from another seed. In rev-vdW-DF2 that found a state over 0.1 eV lower (3% of a mean formation energy) in 6 of them, by at most 0.8 eV. The larger ones among them had had about 50 to 65 starts on PET-MAD, where later ones have 112."], "first_starts_that_became_something_else_on_PET-MAD": {"Zn(C2H5)* + C2H5* + Cl*": 90, "Zn(C2H5)2* + Cl*": 19, "ZnCl* + 2 C2H5*": 1, "Zn(C2H5)Cl* + C2H5*": 1}, "formation_energy_eV": {"reaction": "Zn(solid) + 4 CH4(g) + HCl(g) → Zn(C2H5)2Cl* + 3.5 H2(g)", "rev-vdW-DF2": 1.62, "r²SCAN+rVV10": 1.76, "optB88-vdW": 1.48, "RPBE": 2.96, "range": "1.48 eV, 76% of their mean size (0.28 eV without RPBE)", "signs": "agree"}, "in_rev-vdW-DF2": {"bonded": "C to 1 W; Cl to 1 W", "bonds_to_the_slab_Å": {"C9–W(s)": [2.25], "Cl16–W(s)": [2.57]}, "own_bonds_Å": {"Zn1–C2": 1.95, "C2–C5": 1.53, "C9–C12": 1.53, "Zn1–Cl16": 2.27}, "bader_charge_e": -0.48, "bader_charges_e": {"Zn1": 0.83, "C2": -0.26, "C5": 0.05, "C9": -0.36, "C12": 0.01, "Cl16": -0.61}, "work_function_eV": {"clean": 5.02, "with_it": 4.15}, "d_band_centre_of_the_bonded_atoms_when_clean_eV": 0.0, "largest_move_of_a_slab_atom_Å": 0.14, "wavenumbers_cm-1": "7i 32 35 42 50 64 80 89 116 146 173 202 213 218 233 278 424 520 629 715 766 846 918 941 992 997 1036 1157 1159 1215 1348 1362 1369 1409 1414 1437 1451 1455 2726 2851 2861 2926 2930 2947 2979 2985 2986 3012", "structure_Å": "Zn1 0.00 0.00 4.08; C2 0.20 0.51 5.95; H3 -0.79 0.42 6.42; H4 0.47 1.58 5.97; C5 1.24 -0.34 6.70; H6 2.24 -0.23 6.26; H7 1.31 -0.03 7.76; H8 0.99 -1.41 6.69; C9 -0.99 1.46 2.38; H10 0.12 1.39 2.52; H11 -1.52 0.53 2.66; C12 -1.57 2.68 3.09; H13 -2.66 2.73 2.95; H14 -1.14 3.62 2.68; H15 -1.38 2.69 4.18; Cl16 0.35 -1.70 2.61; W(s) -0.83 1.27 0.14; W(s) 0.07 -1.33 0.08"}, "doubts": ["Some of these results are doubtful; see the notes after them."], "notes_on_the_results": {"doubts": ["In DFT 5 of its 6 starts didn't stay whole, and the lowest of those became Zn(C2H5)* + C2H5* + Cl*, so this minimum may be a high and short-lived one, whose energy is no guide to how strongly the face binds it."]}, "run_times": ["a search for a fragment's poses with the learned potential PET-MAD (80 atoms): 1,014 s on 16 vCPUs (Intel Xeon).", "relaxations with a learned potential, and not DFT (80 atoms): 29 s on one shared H100.", "rev-vdW-DF2 relaxation of a slab, 7 runs (64 to 80 atoms): 78 to 2,227 s each on 16 vCPUs (AMD EPYC, Intel Xeon).", "rev-vdW-DF2 single point on a slab, with a search for lower electronic states, 3 runs (64 to 80 atoms): 57 to 438 s each on 16 vCPUs (AMD EPYC, Intel Xeon).", "r²SCAN+rVV10 single point on a slab, with a search for lower electronic states, 2 runs (64 to 80 atoms): 167 to 232 s each on 16 vCPUs (AMD EPYC, Intel Xeon).", "optB88-vdW single point on a slab, with a search for lower electronic states, 2 runs (64 to 80 atoms): 48 to 126 s each on 16 vCPUs (AMD EPYC).", "RPBE single point on a slab, with a search for lower electronic states, 2 runs (64 to 80 atoms): 58 to 201 s each on 16 vCPUs (Intel Xeon).", "rev-vdW-DF2 force constants of an adsorbate by finite differences in the DFT code, 3 runs (80 atoms): 1,007 to 2,320 s each on 16 vCPUs (AMD EPYC, Intel Xeon)."]}